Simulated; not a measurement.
{"formula": "CmNi2Pt3", "space_group": "P6/mmm", "property": "relaxed structure and formation energy", "method": {"name": "r²SCAN", "program": "dft", "known_error": "On compounds of Pa to Cm in our tests, with or without rVV10, it missed over 50 measured formation enthalpies by 0.07 to 0.08 eV per atom and 147 volumes by 2.2% on average."}, "notes": ["DFT took every step of the relaxation. No distortion of lower symmetry was looked for, except any that an order of spins or orbitals brings, so the crystal may be unstable against one.", "The values with spin–orbit coupling rest on a further run, with no atom moved and the spins started along c. All the others leave it out. With Pa to Cm we haven't tested the coupling's effect on the formation energy against measurement, and it can differ much between functionals and between programs.", "The hull is built from a list of measured and predicted phases of these elements, in the same method. Most of those were relaxed by a learned potential and then loosely by DFT, which in a few left the potential's cell as it was.", "In our tests the cohesive energies of 22 transition metals missed by 0.4 eV per atom on average, and a compound carries its elements' errors in proportion.", "In our tests the cohesive energies of Th to Cm missed by up to 1 eV per atom.", "The density takes Cm's mass number as 247.", "The states at the Fermi level are averaged over about 0.1 eV.", "Our list of phases has no other structure of this formula, so none was compared.", "Nearly all the compounds of Cm from which the hull is built are copies of like elements' compounds, so a missing competing phase is likelier than usual.", "Curium has no stable isotope, so this crystal is radioactive.", "r²SCAN can choose the wrong magnetic order in a metal."], "caution": "Some of these results are doubtful; see the notes after them.", "values": {"formation_energy_eV_per_atom": -0.622, "energy_above_hull_meV_per_atom": 9, "cohesive_energy_eV_per_atom": 5.64, "band_gap_eV": 0.0, "states_at_fermi_level_per_eV_per_atom": 0.85, "unenhanced_sommerfeld_coefficient_mJ_per_K2_per_mol_of_atoms": 2.0, "density_g_per_cm3": 16.04, "volume_Å3_per_atom": 16.38, "magnetic_order": "ferromagnetic", "kind_of_order_is_decided_in_this_method": false, "net_moment_μB_per_formula_unit": 6.94, "formation_energy_with_spin_orbit_eV_per_atom": -0.614, "band_gap_with_spin_orbit_eV": 0.0, "states_at_fermi_level_with_spin_orbit_per_eV_per_atom": 0.82, "dimensions_of_bonding": 3, "is_polar": false, "nearest_neighbours_Å": {"Ni–Pt": 2.53, "Cm–Ni": 3.06}, "neighbours": {"Cm": "6 Ni at 3.06 Å and 12 Pt at 3.33 Å", "Ni": "6 Pt at 2.53 Å, 3 Cm at 3.06 Å and 3 Ni at 3.06 Å", "Pt": "4 Ni at 2.53 Å, 4 Pt at 2.65 Å and 4 Cm at 3.33 Å [icosahedron]"}, "lowest_mixture_of_other_formulas": [{"formula": "CmPt3", "space_group": "R-3m", "share_of_atoms": 0.667, "formation_energy_eV_per_atom": -0.946, "structure_is_by_analogy": true}, {"formula": "Ni", "share_of_atoms": 0.333}], "energy_above_that_mixture_meV_per_atom": 9}, "structure": {"cell": {"a": 5.303, "c": 4.037}, "sites": [["Cm", "1a", 0, 0, 0], ["Ni", "2c", "1/3", "2/3", 0], ["Pt", "3g", 0.5, 0, 0.5]], "relaxed_in": "r²SCAN", "before_relaxation": {"source": "a guess, made by putting other elements into another crystal's structure, with its cell estimated from like compounds, by learned potentials and a fit to DFT's volumes", "space_group": "P6/mmm", "cell": {"a": 5.32, "c": 4.048}, "sites": [["Cm", "1a", 0, 0, 0], ["Ni", "2c", "1/3", "2/3", 0], ["Pt", "3g", 0.5, 0, 0.5]]}}, "notes_on_the_results": {"notes": ["The formation energy is relative to antiferromagnetic distorted double hcp Cm, ferromagnetic fcc Ni and fcc Pt.", "The relaxed crystal is itself among the listed phases, one built by analogy with a form of NdNi₂Pt₃.", "The magnetic order is undecided, since the lowest states are too close to rank with confidence."]}, "run_times": {"relaxation_and_ground_state": ["r²SCAN single point, 9 runs (spin-polarised): from 12 s (6 atoms, 490 k-points, light settings) to 54 s (6 atoms, 12×12×12 k-mesh) on 4 vCPUs (AMD EPYC), summing to 3.6 min.", "r²SCAN single point, 5 runs (spin-polarised): from 26 s (12 atoms, 240 k-points, light settings) to 8.8 min (24 atoms, 432 k-points) on 16 vCPUs, summing to 12 min.", "r²SCAN relaxation (6 atoms, 441 k-points, spin-polarised, 6 steps): 60 s on 4 vCPUs (AMD EPYC).", "r²SCAN relaxation, 4 runs (spin-polarised, 5 steps): from 43 s (6 atoms, 1,200 k-points) to 9.3 min (24 atoms, 96 k-points) on 16 vCPUs, summing to 16 min.", "r²SCAN single point with band energies (6 atoms, 12×12×12 k-mesh, bands at 192 k-points, spin-polarised): 38 s on 16 vCPUs (Intel Xeon).", "r²SCAN single point with density of states (6 atoms, 252 k-points, 2,016-point k-mesh for the density of states, spin-polarised): 21 s on 4 vCPUs (AMD EPYC).", "r²SCAN+SOC single point with density of states (6 atoms, 252 k-points, 2,016-point k-mesh for the density of states): 35 s on 16 vCPUs (AMD EPYC).", "Together these used 8.0 vCPU-hours."]}}